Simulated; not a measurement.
{"formula": "RbKTeO3", "space_group": "P-3", "property": "spin–orbit splittings at the band edges", "method": {"name": "r²SCAN with spin–orbit coupling", "program": "dft", "known_error": "In our tests on 11 semiconductors with no atom heavier than tellurium, r²SCAN's split-off energies were typically 5% under the measured ones (in Carrier and Wei, arXiv:cond-mat/0403409), while its gaps are usually too narrow, and its spin splittings have had only one test against measurement (Sakano et al., arXiv:1205.3005)."}, "notes": ["The bands, and so the gap, were made self-consistent with spin–orbit coupling, with no atom moved.", "The crystal has an inversion, which with time reversal keeps every level twofold, so no band's spins are split.", "Coordinates of k are in the reciprocal axes of the conventional cell.", "The remaining notes are on the crystal's structure and ground state.", "The gap in r²SCAN is typically 20 to 30% too narrow, by our tests."], "structure": {"cell": {"a": 6.367, "c": 7.277}, "sites": [["Rb", "2d", "1/3", "2/3", 0.1302], ["K", "1a", 0, 0, 0], ["K", "1b", 0, 0, 0.5], ["Te", "2d", "1/3", "2/3", 0.6469], ["O", "6g", 0.1355, 0.3723, 0.7634]], "relaxed_in": "r²SCAN", "starting_structure": "a calculated one, made by putting other elements into a structure from the Materials Project or the Crystallography Open Database and relaxing it with the learned potential PET-OMat"}, "values": {"r²SCAN_gap_without_the_coupling_eV": 3.91, "r²SCAN_gap_with_the_coupling_eV": 3.9, "valence_top_at": "A", "conduction_bottom_at": "near k = (0.33, 0.33, 0.17)", "valence_spin_splitting_meV": 0, "valence_spin_splitting_coefficient_α_eV_Å": 0, "conduction_spin_splitting_meV": 0, "conduction_spin_splitting_coefficient_α_eV_Å": 0}, "ground_state": {"method": "r²SCAN", "program": "dft", "energy_above_hull_meV_per_atom": 0, "magnetic_order": "none"}, "notes_on_the_results": {"notes": ["Without the coupling, neither edge is a threefold level that lies clear of the other bands, so no split-off energy is given."]}, "run_times": {"this_property": ["r²SCAN+SOC single point with band energies (12 atoms, 4×4×4 k-mesh, with a search for the band edges over many further k-points): 17 s on 16 vCPUs (Intel Xeon)."]}}